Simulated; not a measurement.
{"formula": "SrCaMgSbAs", "space_group": "Cmc2_1", "property": "point defect", "of": {"defect": "C on Sb's site"}, "method": {"name": "r²SCAN+rVV10 supercell at one k-point, searched from several starting structures in PBEsol, corrected for its size, and set against HSE06's band edges", "program": "VASP 6.6.1, with our DFT code for the band edges and the permittivity, and pydefect 0.10.1 for the correction", "known_error": "Twenty-four acceptors' levels were 0.26 eV from measured ones on average, and mostly too deep; formation energies were 0.5 eV off for Schottky and Frenkel pairs, nearly all in halides, and a like calculation of neutral oxygen vacancies was 0.8 eV off."}, "notes": ["Charges from +3 to −1 were calculated, in a supercell of 50 atoms whose images lie 11.7 Å apart. There, at one mean-value k-point, away from Γ, VASP relaxed 17 defect structures with PBEsol, and then, with r²SCAN+rVV10, the best at each charge that the defect held. A relaxation stops, often at its first step in the second functional, once it is predicted to gain under 4 meV more in the first or 8 meV in the second, and that gain is counted. One that runs out of steps may have up to 50 meV left. The size correction (after Kumagai and Oba) uses a static permittivity of 13.5 to 15.1 by axis.", "The remaining notes are on the crystal's structure and ground state.", "The gap in r²SCAN+rVV10 is typically 20 to 30% too narrow, by our tests.", "With spin–orbit coupling a gap in r²SCAN+rVV10 is usually too narrow, so it needn't be nearer the real one than the gap without."], "caution": "Some of these results are doubtful; see the notes after them.", "structure": {"cell": {"a": 4.494, "b": 17.094, "c": 7.605}, "sites": [["Sr", "4a", 0, 0.2106, 0], ["Ca", "4a", 0, 0.0344, 0.3557], ["Mg", "4a", 0, 0.4036, 0.1879], ["Sb", "4a", 0, 0.4348, 0.5639], ["As", "4a", 0, 0.1676, 0.5975]], "relaxed_in": "r²SCAN+rVV10", "starting_structure": "a calculated one from the Open Quantum Materials Database"}, "values": {"host_band_gap_eV": 1.56, "stable_charges": [2, 0, -1], "further_charges_may_be_stable": true, "transition_levels": [{"charges": "+2/0", "above_valence_band_eV": 0.08, "below_conduction_band_eV": 1.48}, {"charges": "0/-1", "above_valence_band_eV": 0.76, "below_conduction_band_eV": 0.8}], "formation_energy_with_fermi_level_at_valence_band_top_eV": {"+3": 3.38, "+2": 3.04, "+1": 3.16, "0": 3.2, "-1": 3.96}, "formation_energy_with_fermi_level_in_mid_gap_eV": 3.18, "growth_for_these_energies": {"favours_the_defect": "most", "chemical_potentials_from_elements_at_0_K_eV": {"C": 0.0, "Sb": -1.82}, "in_equilibrium_with": ["elemental C", "solid SrMg₂As₂ from the Materials Project", "solid Ca₅Sb₂As (structure by analogy)", "solid Sr₂MgSb₂ from OQMD", "solid SrCaMgAs₂ (structure by analogy)"]}, "unpaired_electrons": {"+2": 1, "0": 1, "-1": 0}, "capture_of_a_carrier": {"charge_before": 0, "captures": "electron", "zero_phonon_line_eV": 0.8, "relaxation_energy_eV": 0.37, "mean_phonon_energy_meV": 23, "huang_rhys_factor": 15.9, "classical_barrier_to_nonradiative_capture_eV": 0.13, "emission_peak_if_radiative_eV": 0.43, "emission_width_at_300_K_eV": 0.34}}, "ground_state": {"method": "r²SCAN+rVV10", "program": "our DFT code", "energy_above_hull_meV_per_atom": 0, "magnetic_order": "none"}, "notes_on_the_results": {"notes": ["Aligned by the mean electrostatic potential, HSE06's valence-band top lies 0.20 eV below r²SCAN+rVV10's, and its conduction-band bottom 0.08 eV above r²SCAN+rVV10's, whose gap is 1.29 eV with the supercell's settings. These values leave out spin–orbit coupling, which narrows the ground state's gap by 0.14 eV. Unless it is said below, a deep level stays put while those edges move, so its depth changes by that edge's shift.", "The level (+2/0) takes more than one electron at once, but there the charge +1 lies 0.04 eV higher, so near that a negative U isn't shown.", "At a charge of −1, it has 2 Mg at 2.27 Å and 4 Ca at 2.64 to 3.11 Å, where Sb had 2 Mg at 2.91 Å, 4 Ca at 3.20 to 3.23 Å and 2 Sr at 3.39 Å (of which 2 Sr are now 3.69 to 3.71 Å away), and lies 0.6 Å off the site. At a charge of 0, with one unpaired electron and 73% of the atoms' spin on one C, it has 2 Mg at 2.27 Å and 3 Ca at 2.61 to 3.38 Å, where Sb had 2 Mg at 2.91 Å, 4 Ca at 3.20 to 3.23 Å and 2 Sr at 3.39 Å (of which 2 Sr are now 3.80 Å away and 1 Ca is now 3.41 Å away), and lies 0.7 Å off the site. At a charge of +2, with one unpaired electron and 66% of the atoms' spin on one C, it has 2 Mg at 2.19 to 2.30 Å, 1 Sb at 2.28 Å and 2 Ca at 2.47 Å, where Sb had 2 Mg at 2.91 Å, 4 Ca at 3.20 to 3.23 Å and 2 Sr at 3.39 Å (of which 2 Sr are now 4.62 to 4.66 Å away and 2 Ca are now 4.50 Å away), and lies 1.9 Å off the site.", "At a charge of 0 the defect can capture an electron from the conduction-band bottom, which frees 0.80 eV. The atoms then move, by 3.3 amu^½ Å in mass-weighted distance, and give 0.37 eV to phonons, so the emission peaks at 0.43 eV. Of that relaxation, 0.10 eV is the correction for the cell's size, mostly for the ions' polarisation beyond it. The motion and its forces are only those within the cell. By the forces that set off that motion, the phonons' mean energy is 23 meV, and so the Huang–Rhys factor is 16. That makes the band 0.22 eV wide at half its height in the cold, and 0.34 eV at 300 K. The two states' parabolas cross 0.13 eV up, which is the classical barrier to capture without light. Any error in HSE06's gap passes into these energies. Stiff modes rule the phonons' mean energy, so the Huang–Rhys factor is a lower bound. In our tests in GaN, this method's emission peaks were 0.15 to 0.9 eV too low.", "That near the valence-band top, and at so high a charge, (+2/0) may not lie in the gap at all, given the error of the correction for the cell's size.", "At a charge of +3, where it isn't stable, the last carriers may be the band's own, which only so small a cell holds near the defect. The level (+2/0) lies inside r²SCAN's own valence band, and would leave the gap if it moved with that edge to HSE06's. Only the nearest neighbours are listed, so longer bonds may be left out."]}, "run_times": {"this_property": ["Our DFT code, r²SCAN single point, 2 runs (10 atoms): 16 s (45 k-points) and 40 s (160 k-points) on 4 vCPUs (Intel Xeon).", "Our DFT code, r²SCAN single point with band energies, 2 runs (10 atoms, 45 k-points): 20 s (bands at 8 k-points) and 54 s (bands at 62 k-points) on 4 vCPUs (Intel Xeon).", "Our DFT code, HSE06 single point with band energies (10 atoms, 48 k-points, bands at 1 k-point): 2.4 min on 16 vCPUs (Intel Xeon).", "Our DFT code, r²SCAN single point with band energies (10 atoms, 80 k-points, bands at 4 k-points): 21 s on 4 vCPUs (Intel Xeon).", "Our DFT code, r²SCAN DFPT Γ-point phonons, permittivity and Born charges with their ground state (10 atoms, 80 k-points, further k-points of its own for the field's response): 56 s on 16 vCPUs (AMD EPYC).", "pydefect, finite-size charge corrections, 26 runs: 2 to 4 s each on 4 vCPUs, summing to 67 s.", "Its runs, timed or not, include those on the perfect crystal, and any on an element, but not those behind its hull of competing phases."]}}